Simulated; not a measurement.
{"formula": "Ba4Ge3S9Cl2", "space_group": "P6_3", "property": "electric field gradients and quadrupole couplings", "method": {"name": "r²SCAN+rVV10", "program": "dft", "known_error": "In our tests on 74 crystals, 83 quadrupole couplings of various elements lay typically 10% from the measured ones, and within 25% four times in five, though small ones can be far off."}, "notes": ["The gradients are for atoms at rest. Vzz is the tensor's principal value of largest size. A coupling is the size of eQVzz/h, for the isotope's tabulated quadrupole moment Q (Stone, IAEA, INDC(NDS)-0833, 2021). A site's number counts its element's sites in the structure's order.", "The remaining notes are on the crystal's structure and ground state.", "The gap in r²SCAN+rVV10 is typically 20 to 30% too narrow, by our tests."], "values": {"sites": {"Ba1": {"Vzz_1e21_V_per_m2": -2.12, "asymmetry": 0.0, "isotope": "137Ba", "quadrupole_coupling_size_MHz": 12.1, "highest_NQR_line_MHz": 6.05}, "Ba2": {"Vzz_1e21_V_per_m2": 7.52, "asymmetry": 0.66, "isotope": "137Ba", "quadrupole_coupling_size_MHz": 42.9, "highest_NQR_line_MHz": 23.0}, "Ge": {"Vzz_1e21_V_per_m2": -7.74, "asymmetry": 0.75, "isotope": "73Ge", "quadrupole_coupling_size_MHz": 36.7, "highest_NQR_line_MHz": 5.83}, "S1": {"Vzz_1e21_V_per_m2": 15.7, "asymmetry": 0.05, "isotope": "33S", "quadrupole_coupling_size_MHz": 26.4, "highest_NQR_line_MHz": 13.2}, "S2": {"Vzz_1e21_V_per_m2": 15.3, "asymmetry": 0.13, "isotope": "33S", "quadrupole_coupling_size_MHz": 25.6, "highest_NQR_line_MHz": 12.8}, "S3": {"Vzz_1e21_V_per_m2": -13.5, "asymmetry": 0.66, "isotope": "33S", "quadrupole_coupling_size_MHz": 22.6, "highest_NQR_line_MHz": 12.1}, "Cl1": {"Vzz_1e21_V_per_m2": -1.9, "asymmetry": 0.0, "Vzz_axis": "along c", "isotope": "35Cl", "quadrupole_coupling_size_MHz": 3.76, "highest_NQR_line_MHz": 1.88}, "Cl2": {"Vzz_1e21_V_per_m2": 0.47, "asymmetry": 0.0, "Vzz_axis": "along c (towards a neighbouring Ba)", "isotope": "35Cl", "quadrupole_coupling_size_MHz": 0.919, "highest_NQR_line_MHz": 0.46}}}, "structure": {"cell": {"a": 9.787, "c": 12.058}, "sites": [["Ba", "2b", "1/3", "2/3", 0], ["Ba", "6c", 0.076, 0.3294, 0.6836], ["Ge", "6c", 0.1154, 0.4459, 0.3524], ["S", "6c", 0.0707, 0.7535, 0.9393], ["S", "6c", 0.0863, 0.4241, 0.1738], ["S", "6c", 0.1147, 0.6635, 0.4164], ["Cl", "2a", 0, 0, 0.2196], ["Cl", "2b", "1/3", "2/3", 0.7411]], "relaxed_in": "r²SCAN+rVV10", "starting_structure": "a measured one from the Crystallography Open Database"}, "ground_state": {"method": "r²SCAN+rVV10", "program": "dft", "energy_above_hull_meV_per_atom": 0, "magnetic_order": "none"}, "notes_on_the_results": {"notes": ["By Löwdin's projections, Cl1's p orbital along the axis of Vzz holds 1.86 electrons, and the two across it 1.80 each on average; Cl2's p orbital along the axis of Vzz holds 1.83 electrons, and the two across it 1.82 each on average. These counts move charge from anions to cations, so they compare only between sites with like neighbours, and to about 0.03 electron. In our tests an imbalance of under 0.2 electron followed the gradient poorly."]}, "run_times": {"this_property": ["r²SCAN+rVV10 single point with electric field gradients (36 atoms, 48 k-points): 25 s on 16 vCPUs (AMD EPYC).", "r²SCAN+rVV10 single point (36 atoms, 48 k-points): 33 s on 16 vCPUs (AMD EPYC).", "Together these used 15 vCPU-minutes."]}}